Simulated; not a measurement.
{"formula": "C9H8Cl3NO2", "space_group": "P-1", "property": "refractive index and optical absorption", "method": {"name": "r²SCAN+rVV10 by independent particles, moved to HSE06's gap, without excitons, local fields, phonons or spin–orbit coupling", "program": "dft", "known_error": "In our tests on three crystals of molecules or rare-gas atoms the refractive index was 6 to 9% too high, partly because their relaxed cells are denser than the measured ones."}, "notes": ["Local fields, which are strong in a molecule or a molecular ion, would lower the index most along its bonds, and can halve the birefringence, though they hardly changed a carbonate's.", "The onsets rest on HSE06's gap, which is too narrow in such crystals, and leave out excitons, which lower a real edge and so take back much of that error, or reverse it. In our two tests, that gap lay 0.3 and 0.4 eV above the measured edge of absorption.", "Coordinates of k are in the reciprocal axes of the conventional cell.", "The remaining notes are on the crystal's structure and ground state.", "In a crystal of molecules, the gap in r²SCAN+rVV10 was typically 35 to 45% narrower than by G₀W₀ in our tests."], "structure": {"cell": {"a": 7.25, "b": 7.055, "c": 10.775, "alpha": 98.33, "beta": 104.84, "gamma": 101.5}, "sites": [["C", "2i", -0.0033, 0.2467, 0.2935], ["C", "2i", 0.0599, 0.7729, 0.978], ["C", "2i", 0.1269, 0.3001, 0.1113], ["C", "2i", 0.1549, 0.3108, 0.2448], ["C", "2i", 0.1908, 0.8249, 0.799], ["C", "2i", 0.1833, 0.3224, 0.6586], ["C", "2i", 0.2192, 0.834, 0.9315], ["C", "2i", 0.2083, 0.3179, 0.5217], ["C", "2i", 0.3367, 0.1763, 0.504], ["H", "2i", 0.091, 0.8244, 0.5501], ["H", "2i", 0.0905, 0.4214, 0.6751], ["H", "2i", 0.1127, 0.1752, 0.6672], ["H", "2i", 0.2873, 0.4649, 0.5169], ["H", "2i", 0.3024, 0.3713, 0.3106], ["H", "2i", 0.3253, 0.3746, 0.7338], ["H", "2i", 0.3652, 0.8877, 1.0001], ["H", "2i", 0.3966, 0.8459, 0.4474], ["O", "2i", 0.2675, 0.0006, 0.4511], ["O", "2i", 0.4749, 0.7422, 0.4438], ["N", "2i", 0.0186, 0.2598, 0.425], ["Cl", "2i", 0.0995, 0.7909, 0.1442], ["Cl", "2i", 0.3282, 0.3791, 0.0576], ["Cl", "2i", 0.3945, 0.9019, 0.7454]], "relaxed_in": "r²SCAN+rVV10", "starting_structure": "a measured one from the Crystallography Open Database"}, "values": {"refractive_index_at_long_wavelengths": 1.77, "electronic_permittivity": 3.15, "refractive_index_at_589_nm": 1.82, "refractive_index_at_589_nm_by_polarisation": {"at 12° from b": 1.58, "at 45° from a": 1.87, "at 23° from c": 1.98}, "birefringence_at_long_wavelengths": 0.341, "birefringence_at_589_nm": 0.393, "abbe_number": 23, "onset_of_direct_absorption_at_1_per_μm_eV": 4.01, "onset_above_band_gap_eV": 0.03, "onset_of_direct_absorption_at_10_per_μm_eV": 4.33, "direct_absorption_at_589_nm_per_μm": 0, "efficiency_of_an_ideal_solar_cell_0.5_μm_thick_by_direct_absorption_percent": 0.0}, "ground_state": {"method": "r²SCAN+rVV10", "program": "dft", "energy_above_hull_meV_per_atom": 244, "magnetic_order": "none"}, "notes_on_the_results": {"notes": ["Every transition is moved up by 0.83 eV, which makes the least direct gap 4.01 eV, as in HSE06. The band gap in HSE06 is 3.98 eV, and without phonons nothing is absorbed between the two.", "The transition across r²SCAN+rVV10's least direct gap, at the zone-boundary point k = (0.5, 0, 0), is weak: its Kane energy 2|p|²/m is 0.44 eV, as a mean over polarisations. The first transition at that point whose mean Kane energy is 1 eV or more lies 0.85 eV higher.", "Some polarisation reaches 1 per μm at 4.01 eV, and at 4.89 eV all of them do, a spread of 0.88 eV. The first polarisation lies at 33° from a and the last at 8° from b, 84° apart.", "Up to 11 eV, the mean ε₂, smoothed by 0.1 eV, has peaks of 3.6 at 5.0 eV, 2.5 at 5.9 eV and 1.8 at 8.1 eV.", "The remaining notes are on the crystal's structure and ground state.", "Its volume ends 7% smaller than in the measured structure from which it began. The calculation leaves out thermal and zero-point expansion."]}, "run_times": {"this_property": ["HSE06 single point with band energies (46 atoms, 12 k-points, bands at 5 k-points): 51 s on 16 vCPUs (Intel Xeon).", "r²SCAN+rVV10 single point with independent-particle optics (46 atoms, 40 k-points, 20-point k-mesh for the optics, 201 bands, k·p interpolation between the k-points): 52 s on 16 vCPUs (Intel Xeon).", "r²SCAN+rVV10 single point with independent-particle optics (46 atoms, 40 k-points, 1 k-point for the optics, 67 empty bands): 43 s on 16 vCPUs (Intel Xeon).", "Together these used 39 vCPU-minutes."]}}